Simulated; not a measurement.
{"title": "GaH(g) + H* → GaH₂*, at a surface Ga atom on H-covered GaN(0001)", "sort": "insertion in a surface bond", "process": "epitaxy on GaN from the vapour, or its doping, pretreatment or contamination", "equation": "GaH(g) + H* → GaH₂*", "surface": "H-covered GaN(0001): the face that ends in Ga. Three top atoms in four bear H. The site is a surface Ga atom. In the equation, * marks a group on the surface.", "molecules": ["gallium monohydride"], "series": [{"series": "insertion in a surface bond, as the reaction changes (crystal: GaN; face: (0001); cover of the other sites: H; at a surface Ga atom, with one top atom in four uncovered)", "what_changes": "the reaction", "here": "GaH(g) + H* → GaH₂*"}, {"series": "insertion in a surface bond, as the crystal changes (reaction: GaH(g) + H* → GaH₂*; face: (0001); cover of the other sites: H)", "what_changes": "the crystal", "here": "GaN, at a surface Ga atom, with one top atom in four uncovered"}, {"series": "insertion in a surface bond, as the face changes (reaction: GaH(g) + H* → GaH₂*; crystal: GaN; cover of the other sites: H)", "what_changes": "the face", "here": "(0001), at a surface Ga atom, with one top atom in four uncovered"}], "method": {"slab": "The slab has 8 atomic layers, and was built at the bulk's r²SCAN+rVV10 lattice constants. Its lowest two layers are held, as is the underside's ending of H on three dangling bonds in four and BF₃ on the fourth. The top's reconstruction and cover were chosen, and weren't tested against others. For this record DFT relaxed all but the 45 held atoms of the slab's 126 (Ga₄₈B₃N₄₈H₁₈F₉), in a periodic cell of 11.01 by 11.01 Å at 120° (1.05 nm²) that is 27.5 Å high.", "dft": "Plane-wave PAW DFT in our DFT code, with a cutoff of 570 eV (around which the plane waves fade out), a 2×2 mesh of k-points shifted from Γ by 0.5 and 0.5 of a step, Gaussian smearing of 0.02 eV and a dipole correction. Each gas is one molecule in a box, at the same cutoff. Structures were converged on r²SCAN+rVV10's own forces, to 0.03 eV/Å unless a doubt says otherwise, by our optimiser, in which a learned potential only chooses the next point. Each energy is then a single point with a search for lower electronic states, magnetic ones included. The values in HSE06-D3(BJ), rev-vdW-DF2, RPBE and ωB97M-V are such single points on r²SCAN+rVV10's structures, and not those methods' own minima or saddles. RPBE has no dispersion term, so can put a state that dispersion binds, as it does a large adsorbed molecule, far too high.", "search": "Paths were searched with the potential PET-MAD (PET-MAD-S 1.6, learned from r²SCAN without spin), with D3(BJ) added. From 1 choice of reacting atoms it relaxed 101 poses with the bonds half made, tried to climb from 12 of them to saddles, and drove the bonds from 10 other starts, and found 12 paths, repeats included. 3 of the lowest paths were then tried in DFT. The record gives one that runs downhill from the gas if there is one, and otherwise the lowest, preferring those without side reactions. Each saddle has a negative curvature in DFT, and was followed down on both sides. A lower path, or another reaction altogether, may exist. Any barrier between the gas and the path's start wasn't searched for in DFT.", "zero_point_terms": "They are harmonic, from the vibrations of 7 atoms at and around the reacting bonds, with all the others held. Each is for r²SCAN+rVV10's own states, and needn't suit a method whose value is between others.", "warnings": "The optimiser's points go through the program's interface for dynamics, which can warn of a trajectory's energy whenever the search jumps to an unrelated structure. A real change of electronic state at a given structure shows against its single point, and is then listed as a doubt."}, "known_errors": ["This sort of step hasn't been checked against measurements. Where 17 of our saddles' energies from the gas were set against experiments, mostly for small molecules on silicon and metals, r²SCAN+rVV10 was off by 0.38 eV on average (70% of their mean size), and too low in 16. On the same structures the error was 0.30 eV (55%) in rev-vdW-DF2, 0.28 eV (51%) in RPBE.", "In 94 random steps of this kind, a second search with two to four times the tries found a path more than 0.1 eV lower, or one with no barrier, in 6, where barriers averaged 1.0 eV. Six slower ones hadn't ended, and neither search can find a mechanism that wasn't among its routes.", "On our structures, mostly of non-metals, VASP's single points repeated 133 of r²SCAN+rVV10's barriers to 0.008 eV on average (1% of their mean size), and 159 reaction energies to 0.012 eV (1%). A finer k-mesh moved such values by under 0.01 eV on average (under 1%), and by 0.17 eV at most.", "Energies are electronic ones, extrapolated to no smearing, with no zero-point, thermal or entropy terms and no spin–orbit coupling. They hold for this slab and coverage, and the slab's size wasn't varied for this case."], "reacting_bonds": {"site_and_mechanism": "the Ga atom enters the Ga–H bond", "bonds_to_form": ["Ga127–Ga6", "Ga127–H125"], "bonds_to_break": ["Ga6–H125"]}, "outcome": "One saddle was found on the path.", "values": [{"quantity": "barrier", "definition": "The energy of the saddle less that of the adsorbed complex. The path itself starts 0.10 eV above the latter, and no barrier between those two was calculated.", "eV": null, "withheld_because": ["The path's start and end are one structure on neighbouring sites, with two H atoms exchanged, so its saddle is only that of a hop."]}, {"quantity": "saddle's energy from the gas", "definition": "The energy of the saddle less that of the reactants apart. It's negative where the saddle lies below the gas's level.", "eV": null, "withheld_because": ["The path's start and end are one structure on neighbouring sites, with two H atoms exchanged, so its saddle is only that of a hop."]}, {"quantity": "reverse barrier", "definition": "The energy of the saddle less that of the path's end.", "eV": null, "withheld_because": ["The path's start and end are one structure on neighbouring sites, with two H atoms exchanged, so its saddle is only that of a hop."]}, {"quantity": "adsorption energy", "definition": "The energy of the adsorbed complex less that of the reactants apart. It's negative where the gas binds, before it reacts. Only places near the reacting sites were searched.", "eV": {"r²SCAN+rVV10": -2.6, "HSE06-D3(BJ)": -2.69, "rev-vdW-DF2": -2.4, "RPBE": -1.9, "ωB97M-V": -2.32}, "agreement": "The slab's 4 methods with dispersion agree on the sign, and span 0.37 eV, or 14% of r²SCAN+rVV10's value. RPBE, without dispersion, has the same sign as r²SCAN+rVV10.", "zero_point_term_to_add_eV": {"r²SCAN+rVV10": 0.1}}, {"quantity": "reaction energy", "definition": "The energy of the path's end less that of the reactants apart. It's negative where the step releases energy. The product is the minimum in which this path ends, and may not be the lowest.", "eV": {"r²SCAN+rVV10": -2.52, "HSE06-D3(BJ)": -2.5, "rev-vdW-DF2": -2.09, "RPBE": -1.63, "ωB97M-V": -2.16}, "agreement": "The slab's 4 methods with dispersion agree on the sign, and span 0.43 eV, or 17% of r²SCAN+rVV10's value. RPBE, without dispersion, has the same sign as r²SCAN+rVV10.", "zero_point_term_to_add_eV": {"r²SCAN+rVV10": 0.11}}], "notes": ["No rate is given, since the barrier or the vibrations that were calculated don't support one.", "HSE06-D3(BJ)'s values are less sure, since the program warned of the adsorbed complex (dispersion reference change)."], "states": {"about": "All of these are r²SCAN+rVV10's, unless a key names another method. An atom's number is its place in the cell, and a bonded neighbour is any atom within about 1.3 times the sum of the covalent radii, which at a saddle can be a mere contact. Energies count from the surface before the step, with any arriving gas far away. An imaginary wavenumber is from DFT's curvature along a direction that the optimiser's model gave, so its size is a lower limit. Stiff vibrations are the harmonic ones above 1300 cm⁻¹, of the atoms around the reacting bonds alone. A slab's gap and edges are those of the whole thin slab at its k-points, surface states and underside included, so they aren't the material's own. Those points omit Γ, so they can overstate even the slab's gap, and serve only to compare states. Where a molecule has no bound empty level, its LUMO is a state of its box. The dipole is the whole cell's, and is positive where its positive end is on top.", "in_order": [{"state": "the surface before the step", "is": "a minimum", "lengths_Å": {"Ga6–H125": 1.55}, "stiff_vibrations_per_cm": [1991], "bonded_neighbours_Å": {"Ga6": "H125 1.55, N17 1.96, N16 1.98, N20 1.99", "H125": "Ga6 1.55"}, "bader_charges_e": {"Ga6": 1.49, "H125": -0.37}, "gap_eV": {"r²SCAN+rVV10": 3.24, "HSE06-D3(BJ)": 4.14}, "band_edges_from_the_vacuum_eV": {"r²SCAN+rVV10": {"highest_filled": -7.14, "lowest_empty": -3.9}, "HSE06-D3(BJ)": {"highest_filled": -7.67, "lowest_empty": -3.53}}, "dipole_e_Å": 0.63}, {"state": "the arriving gas", "is": "a molecule of GaH", "stiff_vibrations_per_cm": [1589], "bonded_neighbours_Å": {"Ga127": "H128 1.67"}, "bader_charges_e": {"Ga127": 0.51}, "homo_lumo_gap_eV": {"r²SCAN+rVV10": 3.02, "HSE06-D3(BJ)": 3.52}}, {"state": "the adsorbed complex", "is": "a minimum off the path, the lowest that was found with the gas whole, which may lie at another site", "energy_eV": -2.6, "lengths_Å": {"H128–Ga1": 1.64, "Ga127–H125": 2.01}, "stiff_vibrations_per_cm": [1602, 1629], "bonded_neighbours_Å": {"Ga1": "H128 1.64, N13 1.94, N23 1.94, N16 1.96", "H125": "Ga6 1.63", "Ga127": "H128 1.97", "H128": "Ga1 1.64, Ga127 1.97"}, "bader_charges_e": {"Ga1": 1.53, "H125": -0.44, "Ga127": 0.63, "H128": -0.44, "sum over the atoms from the gas": 0.19}, "gap_eV": {"r²SCAN+rVV10": 3.0, "HSE06-D3(BJ)": 3.69}, "dipole_e_Å": 0.97, "other_bonds_since_the_reactants": "Ga1–H128 formed"}, {"state": "the path's start", "is": "a minimum", "energy_eV": -2.51, "lengths_Å": {"Ga127–Ga6": 3.08, "Ga127–H125": 1.89, "Ga6–H125": 1.67}, "other_bonds_since_the_reactants": "Ga1–Ga127 and H119–Ga127 formed"}, {"state": "the saddle", "is": "a saddle", "energy_eV": -0.99, "lengths_Å": {"Ga127–Ga6": 2.67, "Ga127–H125": 1.56, "Ga6–H125": 3.07}, "angles_deg": {"H125–Ga6–Ga127": 31, "Ga6–H125–Ga127": 60}, "imaginary_wavenumber_per_cm": 330, "stiff_vibrations_per_cm": [1894, 1927], "bonded_neighbours_Å": {"Ga6": "N17 1.93, N16 1.94, N20 1.99, Ga127 2.67", "H125": "Ga127 1.56", "Ga127": "H128 1.55, H125 1.56, H119 1.95, Ga6 2.67, Ga1 2.69"}, "bader_charges_e": {"Ga6": 1.38, "H125": -0.31, "Ga127": 0.56, "sum over the atoms from the gas": 0.27}, "gap_eV": {"r²SCAN+rVV10": 2.21, "HSE06-D3(BJ)": 2.79}, "dipole_e_Å": 0.69, "other_bonds_since_the_reactants": "Ga1–Ga127 and H119–Ga127 formed"}, {"state": "the path's end", "is": "a minimum", "energy_eV": -2.52, "lengths_Å": {"Ga127–Ga6": 2.44, "Ga127–H125": 1.55, "Ga6–H125": 3.94}, "stiff_vibrations_per_cm": [1489, 1977], "bonded_neighbours_Å": {"Ga6": "N17 1.95, N20 1.98, N16 1.98, Ga127 2.44", "H125": "Ga127 1.55", "Ga127": "H125 1.55, H128 1.85, H119 1.89, Ga6 2.44"}, "bader_charges_e": {"Ga6": 1.25, "H125": -0.32, "Ga127": 0.74, "sum over the atoms from the gas": 0.28}, "gap_eV": {"r²SCAN+rVV10": 3.09, "HSE06-D3(BJ)": 3.82}, "dipole_e_Å": 0.82, "other_bonds_since_the_reactants": "Ga1–H128 and H119–Ga127 formed"}]}, "structures": {"about": "Positions in Å of the reacting groups and the atoms that hold them, with the vacuum along +z. The slab is periodic in its plane, so two bonded atoms may be printed a cell apart. The minima and saddles are r²SCAN+rVV10's.", "the path's start": "Ga1 3.68 0.02 16.45; Ga6 3.67 3.12 16.35; N16 4.59 1.60 15.62; N17 1.83 3.17 15.77; N20 4.59 4.75 15.79; H119 6.03 1.53 17.98; H125 3.81 2.81 17.98; Ga127 4.29 1.08 18.57; H128 4.47 1.37 20.08", "the saddle": "Ga1 3.66 0.12 16.36; Ga6 3.65 3.03 16.37; N16 4.65 1.59 15.54; N17 1.82 3.16 15.77; N20 4.57 4.70 15.83; H119 6.04 1.59 17.96; H125 4.30 2.92 19.37; Ga127 4.19 1.59 18.56; H128 4.29 0.35 19.48", "the path's end": "Ga1 3.68 0.03 16.34; Ga6 3.67 3.13 16.46; N16 4.59 1.59 15.62; N17 1.84 3.18 15.77; N20 4.59 4.74 15.79; H119 6.03 1.65 17.98; H125 4.47 1.78 20.08; Ga127 4.29 2.05 18.57; H128 3.81 0.37 17.98"}, "run_times": ["relaxations with the learned potential PET-MAD and D3(BJ) (126 atoms): 36 s on 8 vCPUs (AMD EPYC).", "search for the step's paths with the learned potential PET-MAD and D3(BJ) (128 atoms): 841 s on 16 vCPUs (Intel Xeon).", "r²SCAN+rVV10 relaxation in our DFT code, with the learned potential PET-MAD choosing the steps, 3 runs (126 to 128 atoms): 61 to 199 s each on 16 vCPUs (AMD EPYC).", "r²SCAN+rVV10 single point in our DFT code, with a search for lower electronic states, 6 runs (126 to 128 atoms): 111 to 360 s each on 16 vCPUs (AMD EPYC).", "r²SCAN+rVV10 relaxation of a molecule in our DFT code, with the learned potential PET-MAD choosing the steps (2 atoms): 35 s on 8 vCPUs (AMD EPYC).", "r²SCAN+rVV10 single point of a molecule in our DFT code, with a search for lower electronic states (2 atoms): 52 s on 8 vCPUs (AMD EPYC).", "r²SCAN+rVV10 search for saddles and their ends in our DFT code, with the learned potential PET-MAD choosing the steps (128 atoms): 1,769 s on 16 vCPUs (AMD EPYC).", "rev-vdW-DF2 single point of a molecule in our DFT code, with a search for lower electronic states (2 atoms): 16 s on 8 vCPUs (AMD EPYC).", "RPBE single point of a molecule in our DFT code, with a search for lower electronic states (2 atoms): 9 s on 8 vCPUs (AMD EPYC).", "HSE06-D3(BJ) single point of a molecule in our DFT code, with a search for lower electronic states (2 atoms): 16 s on 8 vCPUs (AMD EPYC).", "ωB97M-V single point of a molecule in our DFT code, with a search for lower electronic states (2 atoms): 58 s on 8 vCPUs (AMD EPYC).", "rev-vdW-DF2 single point in our DFT code, with a search for lower electronic states (126 atoms): 79 s on 16 vCPUs (AMD EPYC).", "RPBE single point in our DFT code, with a search for lower electronic states (126 atoms): 74 s on 16 vCPUs (AMD EPYC).", "HSE06-D3(BJ) single point in our DFT code, with a search for lower electronic states (126 atoms): 25 s on one H200.", "ωB97M-V single point in our DFT code, with a search for lower electronic states (126 atoms): 67 s on one H200.", "rev-vdW-DF2 single points on 3 structures in our DFT code, with a search for lower electronic states (128 atoms): 410 s on 16 vCPUs (AMD EPYC).", "RPBE single points on 3 structures in our DFT code, with a search for lower electronic states (128 atoms): 364 s on 16 vCPUs (AMD EPYC).", "HSE06-D3(BJ) single points on 3 structures in our DFT code, with a search for lower electronic states (128 atoms): 84 s on one H200.", "ωB97M-V single points on 3 structures in our DFT code, with a search for lower electronic states (128 atoms): 182 s on one H200.", "r²SCAN+rVV10 force constants by finite differences in our DFT code, 4 runs (126 to 128 atoms): 372 to 945 s each on 16 vCPUs (AMD EPYC).", "r²SCAN+rVV10 force constants by finite differences in our DFT code (2 atoms): 32 s on 8 vCPUs (AMD EPYC)."]}